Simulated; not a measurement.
{"formula": "Ni3Al2", "space_group": "Fdd2", "property": "Bader charges", "method": {"name": "r²SCAN, with Bader's analysis of the density", "program": "our DFT code", "known_error": "In our tests on over 100 crystals, our DFT code's and VASP's mean charges of an element differed by 0.01 e in the median, and by about 0.3 e at most, in perchlorates, where our DFT code's match a calculation with all the electrons."}, "notes": ["Sites are numbered by element in the order of the structure's list, and are given only where an element's atoms differ by 0.05 e or more.", "A Bader charge is not an oxidation state: in a salt it's usually smaller, and in an alloy it also counts how the atoms share the space.", "Our own script averages the atoms' charges, and gives any maximum of the density on a bond between two like atoms of a non-metal or metalloid to those atoms.", "Electrons between the atoms, as in an electride, count as an atom's unless the density has a maximum there."], "caution": "The crystal's structure or ground state is in some doubt; see the notes after the results.", "values": {"mean_charges_e": {"Ni": -1.23, "Al": 1.85}, "charges_of_unlike_sites_e": {"Ni1": -1.37, "Ni2": -1.16}, "mean_basin_volumes_Å3": {"Ni": 15.3, "Al": 5.9}}, "structure": {"cell": {"a": 8.431, "b": 11.904, "c": 4.601}, "sites": [["Ni", "8a", 0, 0, 0], ["Ni", "16b", 0.0457, 0.1017, 0.4613], ["Al", "16b", 0.0361, 0.1973, 0.9352]], "relaxed_in": "r²SCAN", "starting_structure": "a calculated one from the Alexandria database"}, "ground_state": {"method": "r²SCAN", "program": "our DFT code", "energy_above_hull_meV_per_atom": 72, "magnetic_order": "none"}, "notes_on_the_results": {"notes": ["The remaining notes are on the crystal's structure and ground state.", "Another structure of this formula, one from the Materials Project in space group P4/mmm, lies 12 meV per atom below the crystal."]}, "run_times": {"this_property": ["Our DFT code, r²SCAN single point with Bader charges (10 atoms, 864 k-points): 2.1 min on 4 vCPUs (Intel Xeon)."]}}